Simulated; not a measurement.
{"formula": "Ba3Pt2Bi3", "space_group": "Cmcm", "property": "electric field gradients and quadrupole couplings", "method": {"name": "r²SCAN+rVV10", "program": "dft", "known_error": "These runs use's own PAW data, which differ from the ground state's."}, "notes": ["Spin–orbit coupling is left out, which can move the gradients at and beside Pt and Bi. In our tests it moved some heavy elements' by next to nothing, and Bi's in Bi₂Se₃ by over half.", "We haven't compared a gradient at Pt with measurement, so the known error doesn't cover it."], "caution": "Some of these results are doubtful; see the notes after them.", "structure": {"cell": {"a": 4.893, "b": 12.238, "c": 16.617}, "sites": [["Ba", "4c", 0, 0.1294, 0.25], ["Ba", "8f", 0, 0.4176, 0.1094], ["Pt", "8f", 0, 0.2978, 0.6], ["Bi", "4c", 0, 0.825, 0.25], ["Bi", "8f", 0, 0.14, 0.033]], "relaxed_in": "r²SCAN+rVV10", "starting_structure": "a calculated one from the Alexandria database"}, "values": {"sites": {"Ba1": {"Vzz_1e21_V_per_m2": 4.95, "asymmetry": 0.8, "isotope": "137Ba", "quadrupole_coupling_size_MHz": 28.2, "highest_NQR_line_MHz": 15.6}, "Ba2": {"Vzz_1e21_V_per_m2": -4.6, "asymmetry": 0.78, "isotope": "137Ba", "quadrupole_coupling_size_MHz": 26.3, "highest_NQR_line_MHz": 14.4}, "Pt": {"Vzz_1e21_V_per_m2": 9.48, "asymmetry": 0.42}, "Bi1": {"Vzz_1e21_V_per_m2": 43.8, "asymmetry": 0.76, "Vzz_axis": "along c", "isotope": "209Bi", "quadrupole_coupling_size_MHz": 447, "highest_NQR_line_MHz": 70.9}, "Bi2": {"Vzz_1e21_V_per_m2": 51.8, "asymmetry": 0.65, "Vzz_axis": "at 76° to its shortest bond (to Pt)", "isotope": "209Bi", "quadrupole_coupling_size_MHz": 529, "highest_NQR_line_MHz": 85.0}}}, "ground_state": {"method": "r²SCAN+rVV10", "program": "dft", "energy_above_hull_meV_per_atom": 36, "magnetic_order": "none"}, "notes_on_the_results": {"notes": ["The gradients are for atoms at rest. Vzz is the tensor's principal value of largest size. A coupling is the size of eQVzz/h, for the isotope's tabulated quadrupole moment Q (Stone, IAEA, INDC(NDS)-0833, 2021, and for Bi arXiv:2503.19488). A site's number counts its element's sites in the structure's order.", "By Löwdin's projections in the DFT code, Bi1's p orbital along the axis of Vzz holds 1.12 electrons, and the two across it 1.28 each on average; Bi2's p orbital along the axis of Vzz holds 0.99 electrons, and the two across it 1.19 each on average. These counts move charge from anions to cations, so they compare only between sites with like neighbours, and to about 0.03 electron. In our tests such counts followed large changes of a gradient, but not always those of about 10%.", "The gradient at Pt is what is left of large parts that cancel.", "At Ba1, Ba2 and Pt, a coarser mesh of k-points may change the gradient by up to a quarter, or by 0.04 × 10²¹ V/m² where it is small.", "Where the asymmetry is near 1, Vzz's sign and axis say little."]}, "run_times": {"this_property": ["r²SCAN+rVV10 single point with electric field gradients (16 atoms, 480 k-points): 95 s on 4 vCPUs (Intel Xeon).", "r²SCAN+rVV10 single point with electric field gradients on a coarser k-mesh as a check (16 atoms, 192 k-points): 2.3 min on 4 vCPUs (Intel Xeon).", "r²SCAN+rVV10 single point (16 atoms, 192 k-points): 33 s on 16 vCPUs (AMD EPYC).", "Together these used 24 vCPU-minutes."]}}